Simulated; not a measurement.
{"formula": "RbV2AsO8", "space_group": "P-3", "property": "relaxed structure and formation energy", "method": {"name": "r²SCAN", "program": "dft", "known_error": "On oxides and halides in our tests, it missed measured formation enthalpies by 0.07 eV per atom and volumes by 1% on average. Its competing phases and elements may have used any of our builds. Put on one zero, their energies agreed within 0.13 meV per atom in nine of ten, but about one magnetic run in fifty ended in another state."}, "notes": ["A learned potential took the relaxation's first steps, and DFT finished it. No distortion of lower symmetry was looked for, except any that an order of spins or orbitals brings, so the crystal may be unstable against one.", "The hull is built from a list of measured and predicted phases of these elements, in the same method. Most of those were relaxed by a learned potential and then loosely by DFT, which in a few left the potential's cell as it was.", "In our tests the cohesive energies of 22 transition metals missed by 0.4 eV per atom on average, and a compound carries its elements' errors in proportion.", "A label such as O1 counts that element's sites, in the structure's order.", "The formation energy is relative to bcc Rb, bcc V, black As (not its usual form) and O₂ molecules.", "Our list of phases has no other structure of this formula, so none was compared.", "In a chromate or an alkali metal's vanadate, the gap in r²SCAN can be too wide, as four were by 15 to 23% in our tests."], "structure": {"cell": {"a": 5.12, "c": 7.9}, "sites": [["Rb", "1a", 0, 0, 0], ["V", "2d", "1/3", "2/3", 0.301], ["As", "1b", 0, 0, 0.5], ["O", "2d", "1/3", "2/3", 0.097], ["O", "6g", 0.0502, 0.308, 0.364]], "relaxed_in": "r²SCAN", "before_relaxation": {"source": "a calculated one from the Alexandria database", "space_group": "P-3", "cell": {"a": 5.224, "c": 8.196}, "sites": [["Rb", "1a", 0, 0, 0], ["V", "2d", "1/3", "2/3", 0.305], ["As", "1b", 0, 0, 0.5], ["O", "2d", "1/3", "2/3", 0.1037], ["O", "6g", 0.0528, 0.3073, 0.3665]]}}, "values": {"formation_energy_eV_per_atom": -2.154, "energy_above_hull_meV_per_atom": 11, "cohesive_energy_eV_per_atom": 5.13, "band_gap_eV": 3.03, "gap_is_direct": false, "least_direct_gap_eV": 3.1, "density_g_per_cm3": 3.61, "volume_Å3_per_atom": 14.95, "magnetic_order": "none", "dimensions_of_bonding": 3, "is_polar": false, "nearest_neighbours_Å": {"V–O": 1.61, "As–O": 1.82, "Rb–O": 3.05}, "neighbours": {"Rb": "12 O (6 at 3.05 and 6 at 3.23 Å)", "V": "4 O (1 at 1.61 and 3 at 1.75 Å) [VO₄ tetrahedron]", "As": "6 O at 1.82 Å [AsO₆ octahedron]", "O1": "1 V at 1.61 Å and 3 Rb at 3.05 Å", "O2": "1 V at 1.75 Å, 1 As at 1.82 Å (V–O–As 140°) and 1 Rb at 3.23 Å"}, "shortest_distances_of_other_pairs_Å": {"Rb–V": 3.79}, "lowest_mixture_of_other_formulas": [{"formula": "RbV3O8", "space_group": "P2_1/m", "share_of_atoms": 0.667, "formation_energy_eV_per_atom": -2.53, "structure_is_from": "the Materials Project"}, {"formula": "RbAs3O8", "space_group": "C2/c", "share_of_atoms": 0.333, "formation_energy_eV_per_atom": -1.436, "structure_is_by_analogy": true}], "energy_above_that_mixture_meV_per_atom": 11}, "notes_on_the_results": {"notes": ["Through its 4 O, V shares corners with 3 As. Through its 6 O, As shares corners with 6 V. That count leaves out Rb.", "No moments survive from a start with parallel spins.", "The band gap is indirect, from M to a point near k = (0.65, −0.34, 0.32). The least direct gap lies at a point near k = (0.63, −0.25, 0.17). Here k is in the reciprocal axes of the conventional cell."]}, "run_times": {"relaxation_and_ground_state": ["The learned potential PET-OMat, first guess at the structure, which DFT may not use (12 atoms): 9 s on 4 vCPUs (AMD EPYC).", "r²SCAN single point, 2 runs (12 atoms): 10 s (48 k-points, spin-polarised) and 14 s (288 k-points) on 4 vCPUs (Intel Xeon).", "r²SCAN relaxation (12 atoms, 48 k-points, 8 steps): 20 s on 4 vCPUs (Intel Xeon).", "r²SCAN single point with band energies, 3 runs (12 atoms, 75 k-points): from 9 s (bands at 21 k-points) to 18 s (bands at 69 k-points) on 4 vCPUs (Intel Xeon), summing to 42 s.", "Together these used 6.3 vCPU-minutes."]}}